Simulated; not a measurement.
{"formula": "Sc4Ga3Ge", "space_group": "Pmm2", "property": "relaxed structure and formation energy", "method": {"name": "r²SCAN", "program": "dft", "known_error": "On alloys and other crystals with few anions or none in our tests, it missed measured formation enthalpies by 0.05 eV per atom and volumes by 1.5% on average. Its competing phases and elements may have used any of our builds. Put on one zero, their energies agreed within 0.13 meV per atom in nine of ten, but about one magnetic run in fifty ended in another state."}, "notes": ["A learned potential took the relaxation's first steps, and DFT finished it. No distortion of lower symmetry was looked for, except any that an order of spins or orbitals brings, so the crystal may be unstable against one.", "The hull is built from a list of measured and predicted phases of these elements, in the same method. Most of those were relaxed by a learned potential and then loosely by DFT, which in a few left the potential's cell as it was.", "In our tests the cohesive energies of 22 transition metals missed by 0.4 eV per atom on average, and a compound carries its elements' errors in proportion.", "The states at the Fermi level are averaged over about 0.1 eV.", "A label such as Sc1 counts that element's sites, in the structure's order.", "The formation energy is relative to hcp Sc (ferromagnetic in r²SCAN, unlike the real metal; the moments lower that metal by about 40 meV per Sc atom), α-Ga and diamond Ge.", "Our list of phases has no other structure of this formula, so none was compared."], "caution": "Some of these results are doubtful; see the notes after them.", "values": {"formation_energy_eV_per_atom": -0.752, "energy_above_hull_meV_per_atom": 3, "cohesive_energy_eV_per_atom": 4.32, "band_gap_eV": 0.0, "states_at_fermi_level_per_eV_per_atom": 0.71, "unenhanced_sommerfeld_coefficient_mJ_per_K2_per_mol_of_atoms": 1.68, "density_g_per_cm3": 4.87, "volume_Å3_per_atom": 19.67, "magnetic_order": "ferromagnetic", "kind_of_order_is_decided_in_this_method": false, "net_moment_μB_per_formula_unit": 0.45, "dimensions_of_bonding": 3, "is_polar": true, "nearest_neighbours_Å": {"Ga–Ga": 2.53, "Ga–Ge": 2.55, "Sc–Ge": 2.82, "Sc–Ga": 2.83}, "neighbours": {"Sc1": "3 Ga (1 at 2.84 and 2 at 3.02 Å), 4 Ge at 2.84 Å and 6 Sc (2 at 3.38 and 4 at 3.59 Å)", "Sc2": "7 Ga (1 at 2.83, 4 at 2.85 and 2 at 3.02 Å) and 6 Sc (2 at 3.39 and 4 at 3.60 Å)", "Sc3": "5 Ga (4 at 2.84 and 1 at 2.86 Å), 2 Ge at 3.02 Å and 6 Sc (2 at 3.38 and 4 at 3.60 Å)", "Sc4": "1 Ge at 2.82 Å, 6 Ga (4 at 2.84 and 2 at 3.01 Å) and 6 Sc (2 at 3.39 and 4 at 3.59 Å)", "Ga1 and Ga3": "2 Ga at 2.53 Å (98° apart) and 7 Sc at 2.84 to 3.02 Å", "Ga2": "2 Ge at 2.55 Å (97° apart) and 7 Sc (1 at 2.83, 4 at 2.84 and 2 at 3.02 Å)", "Ge": "2 Ga at 2.55 Å (97° apart) and 7 Sc (1 at 2.82, 4 at 2.84 and 2 at 3.02 Å)"}, "shortest_distances_of_other_pairs_Å": {"Ge–Ge": 3.82}, "lowest_mixture_of_other_formulas": [{"formula": "ScGa", "space_group": "Cmcm", "share_of_atoms": 0.609, "formation_energy_eV_per_atom": -0.683, "structure_is_from": "the Materials Project"}, {"formula": "Sc11Ga2Ge8", "space_group": "I4/mmm", "share_of_atoms": 0.328, "formation_energy_eV_per_atom": -0.907, "structure_is_by_analogy": true}, {"formula": "Sc3Ga5", "space_group": "Pnma", "share_of_atoms": 0.062, "formation_energy_eV_per_atom": -0.655, "structure_is_from": "the Materials Project"}], "energy_above_that_mixture_meV_per_atom": 3}, "structure": {"cell": {"a": 3.824, "b": 4.056, "c": 10.145}, "sites": [["Sc", "1a", 0, 0, 0], ["Sc", "1b", 0, 0.5, 0.5004], ["Sc", "1c", 0.5, 0, 0.2752], ["Sc", "1d", 0.5, 0.5, 0.7763], ["Ga", "1a", 0, 0, 0.7205], ["Ga", "1b", 0, 0.5, 0.2212], ["Ga", "1c", 0.5, 0, 0.5572], ["Ge", "1d", 0.5, 0.5, 0.0544]], "relaxed_in": "r²SCAN", "before_relaxation": {"source": "a calculated one from the Alexandria database", "space_group": "Pmm2", "cell": {"a": 3.833, "b": 4.078, "c": 10.199}, "sites": [["Sc", "1a", 0, 0, 0], ["Sc", "1b", 0, 0.5, 0.4993], ["Sc", "1c", 0.5, 0, 0.2741], ["Sc", "1d", 0.5, 0.5, 0.7767], ["Ga", "1a", 0, 0, 0.7219], ["Ga", "1b", 0, 0.5, 0.2216], ["Ga", "1c", 0.5, 0, 0.5544], ["Ge", "1d", 0.5, 0.5, 0.0531]]}}, "notes_on_the_results": {"notes": ["The relaxed crystal is itself among the listed phases, one from Alexandria.", "The magnetic order is undecided, since the lowest states are too close to rank with confidence. DFT often gives a metal weak moments that the real one lacks, so this one's may not be real."]}, "run_times": {"relaxation_and_ground_state": ["The learned potential PET-MAD, first guess at the structure, which DFT may not use (8 atoms): 18 s on 4 vCPUs (AMD EPYC).", "r²SCAN single point, 11 runs (8 atoms): from 20 s (210 k-points, light settings) to 88 s (210 k-points, spin-polarised, light settings) on 4 vCPUs (Intel Xeon), summing to 9.1 min.", "r²SCAN single point, 2 runs (8 atoms, 560 k-points, spin-polarised): 44 s each on 16 vCPUs (Intel Xeon).", "r²SCAN relaxation, 5 runs (8 atoms): from 18 s (560 k-points, 4 steps) to 1.8 min (560 k-points, spin-polarised, 4 steps) on 16 vCPUs (Intel Xeon), summing to 5.0 min.", "r²SCAN single point with band energies (8 atoms, 560 k-points, bands at 261 k-points, spin-polarised): 76 s on 16 vCPUs (Intel Xeon).", "Together these used 2.7 vCPU-hours."]}}